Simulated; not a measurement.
{"formula": "Ba2Ni2Si", "space_group": "R-3m", "property": "electric field gradients and quadrupole couplings", "method": {"name": "r²SCAN+rVV10", "program": "our DFT code", "known_error": "These runs use our DFT code's usual PAW data, as the ground state did."}, "notes": ["The gradients are for atoms at rest. Vzz is the tensor's principal value of largest size. A coupling is the size of eQVzz/h, for the isotope's tabulated quadrupole moment Q (Stone, IAEA, INDC(NDS)-0833, 2021).", "The gradients are those of the magnetic state, whose order, uneven filling of the orbitals or slight distortion can give a site a gradient or an asymmetry that the structure's symmetry forbids. Where it makes a site's atoms differ, the largest is given. An NQR line leaves out the hyperfine field of that order, which would split it.", "The remaining notes are on the crystal's structure and ground state.", "r²SCAN+rVV10 can give a metal moments that are too large, or that the real one lacks, and can choose the wrong order."], "caution": "Some of these results are doubtful; see the notes after them.", "values": {"sites": {"Ba": {"Vzz_1e21_V_per_m2": -9.31, "asymmetry": 0.0, "Vzz_axis": "along c (towards a neighbouring Ni)", "isotope": "137Ba", "quadrupole_coupling_size_MHz": 53.2, "highest_NQR_line_MHz": 26.6}, "Ni": {"Vzz_1e21_V_per_m2": 4.18, "asymmetry": 0.0, "isotope": "61Ni", "quadrupole_coupling_size_MHz": 16.4, "highest_NQR_line_MHz": 8.19}, "Si": {"Vzz_1e21_V_per_m2": 4.31, "asymmetry": 0.0}}}, "structure": {"cell": {"a": 4.054, "c": 27.666}, "sites": [["Ba", "6c", 0, 0, 0.4278], ["Ni", "6c", 0, 0, 0.3184], ["Si", "3a", 0, 0, 0]], "relaxed_in": "r²SCAN+rVV10", "starting_structure": "a calculated one from the Alexandria database"}, "ground_state": {"method": "r²SCAN+rVV10", "program": "our DFT code", "energy_above_hull_meV_per_atom": 21, "magnetic_order": "ferromagnetic", "kind_of_order_is_decided_in_this_method": false}, "notes_on_the_results": {"notes": ["The gradient at Ni is less sure than the known error says. In our repeats of gradients over 0.3 × 10²¹ V/m² that passed our other checks, our DFT code's and VASP's sizes differed by over a quarter at 17 of 48 sites of Ni, against 4% of the sites of most other elements.", "At Ni and Si, a coarser mesh of k-points may change the gradient by up to a quarter, or by 0.04 × 10²¹ V/m² where it is small.", "The remaining notes are on the crystal's structure and ground state.", "The magnetic order is undecided, since a rougher run with opposed spins, which are slight within the atomic spheres, ended near or below parallel spins and wasn't followed up."]}, "run_times": {"this_property": ["Our DFT code, r²SCAN+rVV10 single point with electric field gradients (5 atoms, 3,267 k-points, spin-polarised): 4.5 min on 4 vCPUs (Intel Xeon).", "Our DFT code, r²SCAN+rVV10 single point with electric field gradients on a coarser k-mesh as a check (5 atoms, 1,728 k-points, spin-polarised): 2.7 min on 4 vCPUs (Intel Xeon).", "Together these used 29 vCPU-minutes."]}}